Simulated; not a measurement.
{"formula": "K2LiNpBr6", "space_group": "P2_1/c", "property": "magnetic ground state among collinear orders", "method": {"name": "r²SCAN+U (U = 1 eV on Np)", "program": "dft", "known_error": "Our tests don't give its error for the magnetic order of a compound of Np or Pu, and it can choose the wrong order, or give one to a crystal that really has none."}, "notes": ["The moments are spins alone, and a site's is that within a sphere whose radius is about 0.4 of its atom's shortest bond.", "The values with spin–orbit coupling rest on a further run, with no atom moved and the spins started along c. All the others leave it out. A small change in an actinide's spin doesn't show that the coupling matters little.", "The moments on neptunium are the spins alone, without the orbital moment, which opposes the spin and is usually as large or larger. The real moments on neptunium, and their order, may be quite different, or they may vanish.", "With spin–orbit coupling a gap in r²SCAN+U is usually too narrow, so it needn't be nearer the real one than the gap without."], "caution": "Some of these results are doubtful; see the notes after them.", "values": {"magnetic_order": "ferromagnetic", "kind_of_order_is_decided_in_this_method": false, "net_moment_μB_per_formula_unit": 4.0, "magnetisation_T": 0.14, "site_moments_μB": {"Np": 3.77}, "with_spin_orbit": {"sizes_of_spin_moments_μB": {"Np": 3.65}, "net_spin_moment_μB_per_formula_unit": 3.88}, "without_it_on_the_same_k_points": {"sizes_of_spin_moments_μB": {"Np": 3.77}, "net_spin_moment_μB_per_formula_unit": 4.0}, "list_of_orders": [{"order": "parallel spins", "energy_meV_per_magnetic_atom": 0}, {"order": "spins opposed in all of the Np–Np pairs at 7.51 Å and none at 7.68 Å", "energy_meV_per_magnetic_atom": 0.1}, {"order": "spins opposed in all of the Np–Np pairs at 7.51 Å and half at 7.68 Å", "energy_meV_per_magnetic_atom": 0.1}, {"order": "spins opposed in none of the Np–Np pairs at 7.51 Å and half at 7.68 Å", "energy_meV_per_magnetic_atom": 0.1}]}, "structure": {"cell": {"a": 7.507, "b": 7.994, "c": 13.117, "beta": 124.35}, "sites": [["K", "4e", 0.2226, 0.0786, 0.7492], ["Li", "2a", 0, 0, 0], ["Np", "2d", 0.5, 0, 0.5], ["Br", "4e", 0.1341, 0.2009, 0.4461], ["Br", "4e", 0.2566, 0.6932, 0.452], ["Br", "4e", 0.3434, 0.0267, 0.2419]], "relaxed_in": "r²SCAN+U (U = 1 eV on Np)", "starting_structure": "a calculated one from the Alexandria database"}, "ground_state": {"method": "r²SCAN+U", "program": "dft", "energy_above_hull_meV_per_atom": 30}, "notes_on_the_results": {"notes": ["By their coarse meshes of k-points, the list's energies can be several meV off.", "The magnetic order is undecided, since the lowest states are too close to rank with confidence. One of them has opposed spins and no net moment, and the values are for another. The spins lie 7.5 Å or more apart and hardly couple, so they would be paramagnetic at all but the lowest temperatures.", "This is the lowest state found from six collinear starts. The list's distances and energies, per Np, are from rougher runs with fewer k-points, on the structure relaxed from parallel spins. The list leaves out further states, from +0.1 up.", "The electrons with a U may settle in several states, and this is the lowest that a search found in this cell."]}}